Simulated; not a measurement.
{"formula": "ScGaS2", "space_group": "P6_3/mmc", "property": "band gap under pressure", "method": {"name": "r²SCAN, from cells of slightly less and more volume with the shape and atoms relaxed, at 0 K", "program": "dft", "known_error": "In our tests of r²SCAN on nine mostly stiff crystals without moments, the gap's dE/d ln V was on average 1.0 eV from the measured one and its dE/dP 7 meV per GPa, though a soft crystal's error per GPa can be many times that."}, "values": {"gap_slope_with_pressure_meV_per_GPa": -123, "gap_slope_with_log_volume_eV": 6.27, "least_direct_gap_slope_with_log_volume_eV": 4.16, "hydrostatic_bulk_modulus_GPa": 51.0}, "structure": {"cell": {"a": 3.716, "c": 14.054}, "sites": [["Sc", "2a", 0, 0, 0], ["Ga", "2c", "1/3", "2/3", 0.25], ["S", "4f", "1/3", "2/3", 0.6034]], "relaxed_in": "r²SCAN", "starting_structure": "a calculated one from the Alexandria database"}, "ground_state": {"method": "r²SCAN", "program": "dft", "energy_above_hull_meV_per_atom": 162, "band_gap_eV": 0.61, "magnetic_order": "none"}, "notes_on_the_results": {"notes": ["With 2% less and more volume (steps of 0.02 in ln V), and the shape and atoms relaxed, the pressure changes by +1.06 and −0.98 GPa, which is a bulk modulus of 51.0 GPa. Each 1% of volume changes a by 0.33% and c by 0.33%.", "The r²SCAN gap changes by −128 meV when squeezed and by +122 meV when stretched, so dE/d ln V is 6.27 eV and dE/dP is −122.8 meV per GPa.", "The least direct gap changes by −85 meV when squeezed and by +81 meV when stretched, so its dE/d ln V is 4.16 eV and its dE/dP is −81.4 meV per GPa.", "The remaining notes are on the crystal's structure and ground state.", "At its size, the gap in r²SCAN is typically 20 to 40% too narrow, by our tests, and can be under half the real one."]}, "run_times": {"this_property": ["r²SCAN relaxation in a fixed cell, 5 runs (8 atoms, 300 k-points): from 10 s (1 step) to 17 s (3 steps) on 4 vCPUs (AMD EPYC), summing to 66 s.", "r²SCAN single point with band energies, 3 runs (8 atoms, 243 k-points): from 7 s to 9 s (both of those: bands at 24 k-points) on 4 vCPUs (AMD EPYC), summing to 25 s.", "Together these used 6.1 vCPU-minutes."]}}